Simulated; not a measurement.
{"formula": "SrFe2As2", "space_group": "I4/mmm", "property": "relaxed structure and formation energy", "method": {"name": "r²SCAN", "program": "dft", "known_error": "On magnetic metals in our tests, it missed measured formation enthalpies by 0.08 eV per atom and volumes by 2% on average. Its competing phases and elements may have used any of our builds. Put on one zero, their energies agreed within 0.13 meV per atom in nine of ten, but about one magnetic run in fifty ended in another state."}, "notes": ["A learned potential took the relaxation's first steps, and DFT finished it. No distortion of lower symmetry was looked for, except any that an order of spins or orbitals brings, so the crystal may be unstable against one.", "The hull is built from a list of measured and predicted phases of these elements, in the same method. Most of those were relaxed by a learned potential and then loosely by DFT, which in a few left the potential's cell as it was.", "In our tests the cohesive energies of 22 transition metals missed by 0.4 eV per atom on average, and a compound carries its elements' errors in proportion.", "The states at the Fermi level are averaged over about 0.1 eV.", "Our list of phases has no other structure of this formula, so none was compared.", "r²SCAN puts the magnetic metals Cr, Fe and Co too low in energy beside many of their compounds, so one that has been made can seem unstable, most of all where that element is among its competing phases. In our tests, the formation energies of CoSb, Co₂P, Zr₂Co, HfCo₂, FeGe, FeSi and Cr₃Si lay about 0.1 to 0.2 eV per atom above measured ones, but those of Pt's alloys with Cr or Fe (CrPt₃, FePt, FePt₃ and Fe₃Pt) lay about as far below.", "In square sheets of Fe in tetrahedra, r²SCAN gives moments that are too large, and often a gap. Real crystals with such sheets are mostly metals, with smaller moments or, as in FeSe and LiFeAs, no magnetic order.", "r²SCAN can give a metal moments that are too large, or that the real one lacks, and can choose the wrong order."], "caution": "Some of these results are doubtful; see the notes after them.", "structure": {"cell": {"a": 3.973, "c": 12.663}, "sites": [["Sr", "2a", 0, 0, 0], ["Fe", "4d", 0, 0.5, 0.25], ["As", "4e", 0, 0, 0.3611]], "relaxed_in": "r²SCAN", "before_relaxation": {"source": "a measured one from the Crystallography Open Database", "space_group": "I4/mmm", "cell": {"a": 3.924, "c": 12.364}, "sites": [["Sr", "2a", 0, 0, 0], ["Fe", "4d", 0, 0.5, 0.25], ["As", "4e", 0, 0, 0.36]]}}, "values": {"formation_energy_eV_per_atom": -0.642, "energy_above_hull_meV_per_atom": 0, "cohesive_energy_eV_per_atom": 4.02, "band_gap_eV": 0.0, "states_at_fermi_level_per_eV_per_atom": 0.08, "unenhanced_sommerfeld_coefficient_mJ_per_K2_per_mol_of_atoms": 0.2, "density_g_per_cm3": 5.8, "volume_Å3_per_atom": 19.99, "magnetic_order": "antiferromagnetic", "kind_of_order_is_decided_in_this_method": true, "net_moment_μB_per_formula_unit": 0.0, "dimensions_of_bonding": 3, "is_polar": false, "nearest_neighbours_Å": {"Fe–As": 2.43, "Sr–As": 3.31}, "neighbours": {"Sr": "8 As at 3.31 Å [SrAs₈ cube]", "Fe": "4 As at 2.43 Å and 4 Fe at 2.81 Å [FeAs₄ tetrahedron]", "As": "4 Fe at 2.43 Å and 4 Sr at 3.31 Å"}, "shortest_distances_of_other_pairs_Å": {"Sr–Fe": 3.74, "Sr–Sr": 3.97}, "lowest_mixture_of_other_formulas": [{"formula": "Sr3As4", "space_group": "Fdd2", "share_of_atoms": 0.467, "formation_energy_eV_per_atom": -1.151, "structure_is_from": "the Materials Project"}, {"formula": "Fe14As", "space_group": "P-1", "share_of_atoms": 0.308, "formation_energy_eV_per_atom": -0.029, "structure_is_from": "our own calculations"}, {"formula": "FeAs", "space_group": "Pnma", "share_of_atoms": 0.226, "formation_energy_eV_per_atom": -0.105, "structure_is_from": "the Materials Project"}], "energy_above_that_mixture_meV_per_atom": -72}, "measured": ["Measured at 297 K: a = 3.924 Å and c = 12.364 Å (Journal of Physics: Condensed Matter 20, 452201_1, 2008; COD 9016374). The relaxed volume is 5.0% larger. In the measured cell, the relaxed fractional coordinates put every atom within 0.02 Å of its measured place.", "The measured magnetic order is antiferromagnetic, in a columnar pattern, with a slight orthorhombic distortion, at 1.5 K, by neutron diffraction, on a powder (Kaneko et al., arXiv:0807.2608, 2008).", "The measured ordered moment of its Fe atoms is 1.01 μB, in the slightly orthorhombic phase below 205 K, at 1.5 K, by neutron diffraction, on a powder (Kaneko et al., arXiv:0807.2608, 2008).", "The measured Néel temperature is 205 K, where the crystal also becomes orthorhombic, by neutron diffraction, on a powder (Kaneko et al., arXiv:0807.2608, 2008).", "The measured direction of the moments is in the basal plane, along the longer Fe–Fe distance, in the slightly orthorhombic phase below 205 K, at 1.5 K, by neutron diffraction, on a powder (Kaneko et al., arXiv:0807.2608, 2008).", "The measured Debye temperature is 245 K, in the distorted spin-density-wave phase, from the low-temperature heat capacity, on a single crystal (Chen et al., arXiv:0806.2648, 2008).", "The measured resistivity is 1790 μΩ cm, along c, the lowest of five crystals that differ twofold, at room temperature, by two-probe measurement (Tanatar et al., arXiv:0903.0820, 2009).", "The measured resistivity is 430 μΩ cm, in the basal plane, at room temperature, by four-probe measurement, on a single crystal (Tanatar et al., arXiv:0903.0820, 2009).", "The measured plasma energy is 2.16 eV, in the basal plane, for the total of two Drude terms, at 300 K, by spectroscopic ellipsometry, on a single crystal (Charnukha et al., arXiv:1402.0325, 2014).", "The measured Sommerfeld coefficient is 6.5 mJ/K² per mole of formula units, in the distorted spin-density-wave phase, at low temperatures, from the heat capacity, on a single crystal (Chen et al., arXiv:0806.2648, 2008).", "The measured quadrupole splitting of its Fe atoms is 0.13 mm/s, at 298 K, by Mössbauer spectroscopy, on a powder (Tegel et al., arXiv:0806.4782, 2008).", "A real order can be non-collinear, or repeat over a longer distance than any of the few arrangements that are calculated.", "An ordered moment that is measured by neutrons includes the orbital part, and in an antiferromagnet is lowered by zero-point fluctuations of the spins, while a calculated one is the spin within a sphere.", "Measured: Sommerfeld coefficient 1.3 mJ/(K² mol of atoms) (in the distorted spin-density-wave phase, at low temperatures, from the heat capacity, on a single crystal).", "Measured: density 6.098 g/cm³ (ThCr2Si2 type, single crystal, 250 K, single-crystal x-ray diffraction).", "Measured: volume 19.04 Å³/atom (diffraction)."], "notes_on_the_results": {"notes": ["Through its 8 As, Sr shares faces with 4 Sr, edges with 4 Sr and 8 Fe, and corners with 16 Fe. Through its 4 As, Fe shares edges with 4 Sr and 4 Fe, and corners with 8 Sr and 4 Fe (Fe–As–Fe 109°).", "The formation energy is relative to fcc Sr (ferromagnetic in r²SCAN, unlike the real metal; the moments lower that metal by about 8 meV per Sr atom), ferromagnetic bcc Fe and black As (not its usual form).", "The relaxed crystal is itself among the listed phases, one from the Materials Project, and the Materials Project or the COD lists a sample in its space group.", "In its magnetic order, a distortion strains the crystal by up to 2.1%, which is averaged out in the structure that is given.", "It has no gap, as the valence and conduction bands overlap, by at least 0.34 eV."]}, "run_times": {"relaxation_and_ground_state": ["r²SCAN single point, 11 runs: from 5 s (5 atoms, 100 k-points, spin-polarised) to 17 s (10 atoms, 256 k-points, spin-polarised, light settings) on 4 vCPUs (AMD EPYC), summing to 2.1 min.", "r²SCAN single point, 5 runs (spin-polarised): from 8 s (10 atoms, 288 k-points, light settings) to 29 s (20 atoms, 256 k-points) on 16 vCPUs (AMD EPYC), summing to 73 s.", "r²SCAN relaxation, 4 runs (5 atoms, 400 k-points): from 4 s (2 steps) to 21 s (spin-polarised, 8 steps) on 4 vCPUs (AMD EPYC), summing to 41 s.", "r²SCAN relaxation, 3 runs (spin-polarised): from 11 s (5 atoms, 972 k-points, 5 steps) to 27 s (20 atoms, 100 k-points, 5 steps) on 16 vCPUs (AMD EPYC), summing to 52 s.", "r²SCAN single point with band energies, 4 runs (10 atoms, 512 k-points, spin-polarised): from 11 s (bands at 7 k-points) to 43 s (bands at 622 k-points) on 16 vCPUs (AMD EPYC), summing to 96 s.", "Together these used 70 vCPU-minutes."]}}